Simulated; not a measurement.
{"formula": "TaNb2Se2S4", "space_group": "P3m1", "property": "band gap", "method": {"name": "HSE06, without phonons or spin–orbit coupling", "program": "dft", "known_error": "In our tests HSE06 left no gap in two magnets that are measured to have one of about 1 eV or more."}, "notes": ["The calculation keeps the crystal's symmetry, so it could miss a gap that needs orbitals or charges to order, or atoms to pair.", "Spin–orbit coupling, which is left out, can open a gap in a partly filled 4d or 5d shell.", "An atomic sphere holds only a third to three quarters of a 4d or 5d ion's spin.", "The remaining notes are on the crystal's structure and ground state.", "r²SCAN+rVV10 can give a metal moments that are too large, or that the real one lacks, and can choose the wrong order."], "caution": "Some of these results are doubtful; see the notes after them.", "values": {"band_gap_eV": 0.0, "sizes_of_the_largest_moments_within_atomic_spheres_μB": {"Nb": 0.52, "Ta": 0.45}}, "structure": {"cell": {"a": 3.38, "c": 19.284}, "sites": [["Ta", "1a", 0, 0, 0], ["Nb", "1a", 0, 0, 0.3542], ["Nb", "1b", "1/3", "2/3", 0.6712], ["Se", "1b", "1/3", "2/3", 0.0876], ["Se", "1b", "1/3", "2/3", 0.9124], ["S", "1a", 0, 0, 0.5911], ["S", "1a", 0, 0, 0.7516], ["S", "1b", "1/3", "2/3", 0.274], ["S", "1b", "1/3", "2/3", 0.4344]], "relaxed_in": "r²SCAN+rVV10", "starting_structure": "a calculated one from the Alexandria database"}, "ground_state": {"method": "r²SCAN+rVV10", "program": "dft", "energy_above_hull_meV_per_atom": 41, "band_gap_eV": 0.0, "band_gap_with_spin_orbit_eV": 0.0, "magnetic_order": "ferromagnetic", "kind_of_order_is_decided_in_this_method": false}, "notes_on_the_results": {"notes": ["It isn't counted as a half-metal in HSE06: the minority spin has a gap of 0.71 eV, but the Fermi level lies at or beyond its upper edge.", "HSE06's run for the gap ends with other moments than the ground state's: the net moment per formula unit goes from 2.34 to 2.73 μB.", "The remaining notes are on the crystal's structure and ground state.", "The magnetic order is undecided, since the lowest states are too close to rank with confidence."]}, "run_times": {"this_property": ["HSE06 single point with band energies (9 atoms, 144 k-points, bands at 6 k-points, spin-polarised): 1.8 min on 16 vCPUs (AMD EPYC).", "HSE06 single point with band energies (9 atoms, 144 k-points, bands at 6 k-points, spin-polarised): 69 s on 32 vCPUs (AMD EPYC).", "PBEsol+U single point, 4 runs (9 atoms, 25 k-points, spin-polarised): 6 to 14 s each on 4 vCPUs (AMD EPYC), summing to 41 s.", "PBEsol+U search for the lowest filling of the orbitals (9 atoms, 25 k-points, spin-polarised, light settings): 41 s on 4 vCPUs (AMD EPYC).", "Together these used 72 vCPU-minutes."]}}